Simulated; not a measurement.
{"formula": "PbTe2", "space_group": "I4/mcm", "property": "relaxed structure and formation energy", "method": {"name": "r²SCAN+rVV10", "program": "dft", "known_error": "On compounds with a large volume per atom in our tests, it missed measured formation enthalpies by 0.06 eV per atom and volumes by 1.7% on average. Its competing phases and elements may have used one too. Put on one zero, their energies agreed within 0.13 meV per atom in nine of ten, but about one magnetic run in fifty ended in another state."}, "notes": ["A learned potential took the relaxation's first steps, and DFT finished it. No distortion of lower symmetry was looked for, except any that an order of spins or orbitals brings, so the crystal may be unstable against one.", "The values with spin–orbit coupling rest on a further run, with no atom moved. All the others leave it out. In our tests on four compounds of Pb, formation energies lay 0.12 eV per atom below measured enthalpies on average without the coupling, and 0.03 below with it.", "The hull is built from a list of measured and predicted phases of these elements, in the same method. Most of those were relaxed by a learned potential and then loosely by DFT, which in a few left the potential's cell as it was.", "Without spin–orbit coupling, which lowers free atoms of Tl, Pb, Bi and Po, the cohesive energy is too high.", "The states at the Fermi level are averaged over about 0.1 eV.", "The formation energy is relative to fcc Pb and trigonal Te.", "Our list of phases has no other structure of this formula, so none was compared."], "structure": {"cell": {"a": 7.015, "c": 8.056}, "sites": [["Pb", "4a", 0, 0, 0.25], ["Te", "8h", 0.1398, 0.6398, 0]], "relaxed_in": "r²SCAN+rVV10", "before_relaxation": {"source": "a calculated one from the Alexandria database", "space_group": "I4/mcm", "cell": {"a": 7.029, "c": 8.256}, "sites": [["Pb", "4a", 0, 0, 0.25], ["Te", "8h", 0.1417, 0.6417, 0]]}}, "values": {"formation_energy_eV_per_atom": -0.276, "energy_above_hull_meV_per_atom": 50, "cohesive_energy_eV_per_atom": 2.98, "band_gap_eV": 0.0, "states_at_fermi_level_per_eV_per_atom": 0.05, "unenhanced_sommerfeld_coefficient_mJ_per_K2_per_mol_of_atoms": 0.12, "density_g_per_cm3": 7.75, "volume_Å3_per_atom": 33.03, "magnetic_order": "none", "formation_energy_with_spin_orbit_eV_per_atom": -0.215, "band_gap_with_spin_orbit_eV": 0.0, "states_at_fermi_level_with_spin_orbit_per_eV_per_atom": 0.07, "dimensions_of_bonding": 3, "is_polar": false, "nearest_neighbours_Å": {"Te–Te": 2.77, "Pb–Te": 3.38}, "neighbours": {"Pb": "8 Te at 3.38 Å [PbTe₈ square antiprism]", "Te": "1 Te at 2.77 Å and 4 Pb at 3.38 Å"}, "lowest_mixture_of_other_formulas": [{"formula": "PbTe", "space_group": "Fm-3m", "share_of_atoms": 0.667, "formation_energy_eV_per_atom": -0.489, "structure_is_from": "the Materials Project"}, {"formula": "Te", "share_of_atoms": 0.333}], "energy_above_that_mixture_meV_per_atom": 50}, "notes_on_the_results": {"notes": ["The relaxed crystal is itself among the listed phases, one built by analogy with a form of PbSe₂.", "No moments survive from a start with parallel spins.", "It has no gap, as the valence and conduction bands overlap, by at least 0.31 eV.", "With spin–orbit coupling it has no gap, as the valence and conduction bands overlap by at least 0.43 eV. Without it there is none, as they overlap by at least 0.31 eV. The two overlaps come from different k-points, so a change in them needn't all be the coupling's."]}, "run_times": {"relaxation_and_ground_state": ["The learned potential PET-MAD, first guess at the structure, which DFT may not use (6 atoms): 16 s on 4 vCPUs (AMD EPYC).", "r²SCAN+rVV10 single point, 3 runs (6 atoms, 75 k-points): from 3 s (light settings) to 10 s (spin-polarised) on 4 vCPUs, summing to 19 s.", "r²SCAN+rVV10 relaxation, 3 runs (6 atoms): from 9 s (192 k-points, 5 steps) to 46 s (432 k-points, 5 steps) on 4 vCPUs, summing to 67 s.", "r²SCAN+rVV10 single point with band energies, 4 runs (6 atoms, 6×6×6 k-mesh): from 5 s (bands at 10 k-points) to 28 s (bands at 349 k-points) on 4 vCPUs, summing to 47 s.", "r²SCAN+rVV10 single point with density of states (6 atoms, 5×5×5 k-mesh, 10×10×10 k-mesh for the density of states): 30 s on 4 vCPUs (Intel Xeon Platinum 8259CL).", "r²SCAN+rVV10+SOC single point with density of states (6 atoms, 5×5×5 k-mesh, 10×10×10 k-mesh for the density of states): 8 s on 16 vCPUs (AMD EPYC).", "r²SCAN+rVV10+SOC single point with band energies (6 atoms, 5×5×5 k-mesh, bands at 11 k-points): 13 s on 4 vCPUs (Intel Xeon 6975P-C).", "Together these used 15 vCPU-minutes."]}}